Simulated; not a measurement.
{"formula": "Y3WO6(BO3)", "space_group": "P6_3", "property": "Pockels effect", "method": {"name": "r²SCAN perturbation theory for χ⁽²⁾, the Raman tensors, the Born charges and the vibrations at Γ, in a clamped cell at 0 K and at low optical frequency", "program": "The DFT code, with our own scripts for combining those by Veithen, Gonze and Ghosez's formula", "known_error": "In our tests on ten bulk crystals with gaps over 1.5 eV in r²SCAN, a main entry was typically 16% from the measured one and 0.6 to 1.3 times it, but three or four times off against films of AlN and GaN, and other entries were rougher."}, "notes": ["r is in Voigt's notation, with x along a and z along c. Symmetry gives the entries that aren't listed, and all change sign in the inverted crystal.", "Each largest value is over all polarisations of the light and directions of the field. The field's sense, which isn't given, is the one that makes r positive, and its parts' signs follow that.", "A field E changes the refractive index n by −n³rE/2.", "The values leave out spin–orbit coupling.", "The remaining notes are on the crystal's structure and ground state.", "In a wide-gap oxide of Ti, V, Nb, Ta, Mo or W, the gap in r²SCAN is typically 0 to 15% below the measured edge of absorption, by our tests."], "values": {"largest_r_pm_per_V": 1.7, "largest_n3r_pm_per_V": 14.4, "largest_n3r_over_the_permittivity_along_the_field_pm_per_V": 0.9, "of_the_largest_r": {"light_polarised": "along c", "field": "along c", "electrons_part_pm_per_V": 0.27, "ions_part_pm_per_V": 1.43, "clamped_permittivity_along_the_field": 16.0, "vibrations_that_give_most": [{"frequency_cm-1": 395, "part_pm_per_V": 1.04, "kinetic_energy": "84% on O"}, {"frequency_cm-1": 546, "part_pm_per_V": 0.32, "kinetic_energy": "99% on O"}, {"frequency_cm-1": 573, "part_pm_per_V": -0.31, "kinetic_energy": "98% on O"}]}, "r_pm_per_V": {"r33": 1.7, "r13": 0.23, "r41": -0.14, "r51": -0.03}, "electrons_parts_pm_per_V": {"r33": 0.27, "r13": -0.01, "r41": 0.0, "r51": -0.01}, "ions_parts_pm_per_V": {"r33": 1.43, "r13": 0.24, "r41": -0.14, "r51": -0.02}, "refractive_indices_for_light_polarised": {"across c": 2.013, "along c": 2.041}}, "structure": {"cell": {"a": 8.467, "c": 5.341}, "sites": [["Y", "6c", 0.0822, 0.3579, 0], ["W", "2b", "1/3", "2/3", 0.4587], ["B", "2a", 0, 0, 0.3329], ["O", "6c", 0.0556, 0.1819, 0.3424], ["O", "6c", 0.1331, 0.6175, 0.2252], ["O", "6c", 0.1982, 0.733, 0.6668]], "relaxed_in": "r²SCAN", "starting_structure": "a guess, made by putting other elements into another crystal's structure, and relaxing or resizing it with learned potentials"}, "ground_state": {"method": "r²SCAN", "program": "dft", "energy_above_hull_meV_per_atom": 9, "magnetic_order": "none"}, "notes_on_the_results": {"notes": ["The electrons' response keeps r²SCAN's own gap, which is about 3.8 eV on its k-mesh, though a mesh can miss the band edges. The cell is clamped, as above its acoustic resonances, so the part that a piezoelectric strain adds is left out.", "The product n³r is largest for about the same light and field as r.", "The ratio of n³r to the clamped permittivity along the field is largest for about the same light and field as r."]}, "run_times": {"this_property": ["r²SCAN DFPT Raman tensors and χ⁽²⁾ with their ground state (28 atoms, 12 k-points, 36-point k-mesh for the density and further k-points of its own for the field's response): 79 s on 16 vCPUs (AMD EPYC).", "r²SCAN DFPT Γ-point phonons, permittivity and Born charges with their ground state (28 atoms, 45 k-points, further k-points of its own for the field's response): 89 s on 16 vCPUs (AMD EPYC).", "Together these used 45 vCPU-minutes."]}}